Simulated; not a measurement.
{"formula": "Ca2NiIr", "space_group": "R3m", "property": "electric field gradients and quadrupole couplings", "method": {"name": "r²SCAN+rVV10", "program": "our DFT code", "known_error": "These runs use our DFT code's usual PAW data, as the ground state did."}, "notes": ["The gradients are for atoms at rest. Vzz is the tensor's principal value of largest size. A coupling is the size of eQVzz/h, for the isotope's tabulated quadrupole moment Q (Stone, IAEA, INDC(NDS)-0833, 2021). A site's number counts its element's sites in the structure's order.", "Spin–orbit coupling is left out, which can move the gradients at and beside Ir. In our tests it moved some heavy elements' by next to nothing, and Bi's in Bi₂Se₃ by over half.", "The gradients are those of the magnetic state, whose order, uneven filling of the orbitals or slight distortion can give a site a gradient or an asymmetry that the structure's symmetry forbids. Where it makes a site's atoms differ, the largest is given. An NQR line leaves out the hyperfine field of that order, which would split it."], "caution": "Some of these results are doubtful; see the notes after them.", "structure": {"cell": {"a": 4.081, "c": 22.028}, "sites": [["Ca", "3a", 0, 0, 0], ["Ca", "3a", 0, 0, 0.1667], ["Ni", "3a", 0, 0, 0.4165], ["Ir", "3a", 0, 0, 0.7502]], "relaxed_in": "r²SCAN+rVV10", "starting_structure": "a calculated one from the Alexandria database"}, "values": {"sites": {"Ca1": {"Vzz_1e21_V_per_m2": -0.32, "asymmetry": 0.0, "isotope": "43Ca", "quadrupole_coupling_size_MHz": 0.311, "highest_NQR_line_MHz": 0.067}, "Ca2": {"Vzz_1e21_V_per_m2": -0.27, "asymmetry": 0.0, "isotope": "43Ca", "quadrupole_coupling_size_MHz": 0.263, "highest_NQR_line_MHz": 0.056}, "Ni": {"Vzz_1e21_V_per_m2": -4.67, "asymmetry": 0.0, "isotope": "61Ni", "quadrupole_coupling_size_MHz": 18.3, "highest_NQR_line_MHz": 9.14}, "Ir": {"Vzz_1e21_V_per_m2": 8.98, "asymmetry": 0.0, "Vzz_axis": "along c", "isotope": "191Ir", "quadrupole_coupling_size_MHz": 177, "highest_NQR_line_MHz": 88.6}}}, "ground_state": {"method": "r²SCAN+rVV10", "program": "our DFT code", "energy_above_hull_meV_per_atom": 96, "magnetic_order": "antiferromagnetic", "kind_of_order_is_decided_in_this_method": false}, "notes_on_the_results": {"notes": ["By Löwdin's projections in our DFT code, Ir's d orbitals hold 8.27 electrons, and dxy + dx²−y² − (dxz + dyz)/2 − dz² is −0.24, with z along the axis of Vzz. These counts move charge from anions to cations, so they compare only between sites with like neighbours, and to about 0.03 electron. A positive imbalance makes Vzz more positive, but uneven p orbitals, which aren't counted, often outweigh it.", "The gradient at Ir is less sure than the known error says.", "The gradient at Ni is less sure than the known error says. In our repeats of gradients over 0.3 × 10²¹ V/m² that passed our other checks, our DFT code's and VASP's sizes differed by over a quarter at 17 of 48 sites of Ni, against 4% of the sites of most other elements.", "At Ca1, Ca2 and Ni, a coarser mesh of k-points may change the gradient by up to a quarter, or by 0.04 × 10²¹ V/m² where it is small.", "The remaining notes are on the crystal's structure and ground state.", "The magnetic order is undecided, since the lowest states are too close to rank with confidence. DFT often gives a metal weak moments that the real one lacks, so this one's may not be real."]}, "run_times": {"this_property": ["Our DFT code, r²SCAN+rVV10 single point with electric field gradients (8 atoms, 2,000 k-points, spin-polarised): 80 s on 16 vCPUs (Intel Xeon).", "Our DFT code, r²SCAN+rVV10 single point with electric field gradients on a coarser k-mesh as a check (8 atoms, 1,024 k-points, spin-polarised): 2.7 min on 4 vCPUs (Intel Xeon).", "Our DFT code, r²SCAN+rVV10 single point (8 atoms, 1,024 k-points, spin-polarised): 87 s on 16 vCPUs (Intel Xeon).", "Together these used 55 vCPU-minutes."]}}